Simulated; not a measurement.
{"formula": "HfZrAu", "space_group": "P4/mmm", "property": "optical response and colour of a metal", "method": {"name": "r²SCAN", "program": "dft", "known_error": "In our tests on 21 metals, its reflectance near 633 nm missed the measured one by 4 percentage points in the median, but by 19 to 28 in copper, TiN and AuAl₂, and in an earlier test by 38 in VN."}, "notes": ["The spectrum is that of independent particles, without local fields or spin–orbit coupling. The free electrons' damping isn't calculated, but taken as 0.1 eV. The transitions between bands are smeared by 0.1 eV, and their lifetimes, which would smooth peaks and dips, are left out.", "A reflectance is a flat surface's at normal incidence, and the colour is that of its mirror reflection in daylight. They and ε are means over polarisations. The film is free-standing and has that mean ε, and the sunlight is AM1.5G. The sphere is far smaller than the wavelength, and a value for a range is a mean over photon energy. The dip is the lowest clear local minimum from 390 to 750 nm, and its place is only rough.", "r²SCAN puts the filled d bands of Au too high, so any transitions from them begin too low, in a true metal by some tenths of an eV.", "The lowest plasmon is taken as the first energy at which ε₁ rises through zero with an ε₂ under 2, or under 5 if that zero is sharp. The strongest peak of energy loss can lie far higher. Over 8 eV ε₁ often grazes zero, so the plasmon can be many eV wide, and another zero could have counted. Its energy hasn't been tested against measurement."], "structure": {"cell": {"a": 3.261, "c": 11.69}, "sites": [["Hf", "2g", 0, 0, 0.341], ["Zr", "2h", 0.5, 0.5, 0.1629], ["Au", "1a", 0, 0, 0], ["Au", "1d", 0.5, 0.5, 0.5]], "relaxed_in": "r²SCAN", "starting_structure": "a calculated one from the Open Quantum Materials Database"}, "values": {"unscreened_plasma_energy_of_free_electrons_eV": 3.53, "least_unscreened_plasma_energy_over_polarisations_eV": 3.07, "polarisation_of_plasmon_and_onset": "across c", "lowest_plasmon_eV": 13.36, "interband_onset_eV": null, "reflectance_percent": {"450 nm": 55, "550 nm": 53, "633 nm": 54, "650 nm": 54}, "permittivity_at_633_nm": {"ε1": 3.5, "ε2": 22}, "dip_in_reflectance": {"wavelength_nm": 500, "reflectance_percent": 51}, "interband_ε2": {"0.5 eV": 46, "0.75 eV": 52, "1 eV": 32, "1.25 eV": 24, "1.5 eV": 28, "2 eV": 22, "3 eV": 18, "5 eV": 9.1}, "colour_CIELAB": {"L*": 78, "a*": 2, "b*": -1, "C*": 3}, "sunlight_absorbed_by_an_opaque_piece_percent": 43, "daylight_through_a_10_nm_film_percent": 21, "width_of_hyperbolic_range_eV": 0.0, "absorption_of_a_small_sphere_in_water_um2_per_um3": {"400 to 700 nm": 12, "700 to 1350 nm": 4.8}, "mean_interband_ε2_from_800_to_2500_nm": 36}, "ground_state": {"method": "r²SCAN", "program": "dft", "energy_above_hull_meV_per_atom": 5, "magnetic_order": "none"}, "notes_on_the_results": {"notes": ["The free electrons' plasma energy is 3.53 eV (3.7 across c and 3.1 along c). The plasmon is given for light polarised across c, where the crystal conducts best. That polarisation's ε₁ first rises through zero at 0.53 eV, but with an ε₂ of 33 that is too damped to count as a plasmon. The lowest zero that is sharp, or has little loss, is the plasmon at 13.36 eV.", "Up to 8 eV, the mean ε₂ of the transitions between bands has local peaks of 51 at 0.7 eV and 9.5 at 5.1 eV. For light polarised across c, the ε₂ of the transitions between bands is already over 1 at 0.3 eV, the lowest energy that is looked at, so no onset is given. A clear window, in which it stays under 1 just above the plasmon, is looked for only where the plasmon lies under 5 eV.", "At 633 nm, by axis, ε is 6.4 + 23i across c and −2.3 + 19i along c. Depending on the polarisation, it reflects 53% across c and 55% along c, a contrast of 3 points by the unrounded values.", "The absorption of a small sphere of it in water has no strong, clear peak between 0.5 and 5 eV, but rises to 45 μm² per μm³ by 5 eV. The sphere's plasmon needs ε₁ near −3.5 and a small ε₂.", "From 0.98 eV to 2.28 eV, ε₁ is negative for one polarisation and positive for another, and that is the widest of several such stretches. But to count as hyperbolic it has to be larger in size than ε₂ in both, and no such range is 0.05 eV wide. Within that stretch it comes nearest at 1.14 eV, where ε is 5.6 + 23i across c and −7.5 + 33i along c.", "The remaining notes are on the crystal's structure and ground state.", "The crystal lies 5 meV per atom above another structure of this formula, one from OQMD in space group I4mm."]}, "run_times": {"this_property": ["r²SCAN single point with independent-particle optics (6 atoms, 484 k-points, 242-point k-mesh for the optics, 114 bands, k·p interpolation between the k-points): 68 s on 4 vCPUs (AMD EPYC)."]}}